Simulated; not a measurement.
{"formula": "Sr2PdO3", "space_group": "Immm", "property": "surface energy and band edges", "of": {"face": "(1 0 1)", "termination": "Sr, with O at 0.66 Å beneath it as cut"}, "method": {"name": "r²SCAN on a slab, with HSE06 for the band edges that are marked so", "program": "dft", "known_error": "In our tests on ten faces, ionisation energies were on average 0.4 eV off in HSE06 and 0.8 in r²SCAN, and up to 1.1 and 1.7 too low (MgO), and seven faces' affinities 0.3 and 0.4 eV off on average, and up to 0.9 and 1.2; the surface energy is untested."}, "notes": ["The cut breaks 22.6 Sr–O (2.58 to 2.67 Å) bonds per nm², for the two new faces together.", "The slab is bare and stoichiometric. A learned potential (PET-OMat) chose its cut and starting positions, from which r²SCAN relaxed it, with its middle held. A reconstruction may have been missed."], "caution": "The crystal's structure or ground state is in some doubt; see the notes after the results.", "values": {"surface_energy_J_per_m2": 1.08, "ionisation_energy_eV": 2.3, "electron_affinity_eV": 1.72, "ionisation_energy_hse06_eV": 3.03, "electron_affinity_hse06_eV": 0.99, "gap_at_face_eV": 0.58, "tensile_surface_stress_averaged_over_directions_N_per_m": 0.5, "outer_atoms_move_out_from_slab_middle_A": {"Sr": -0.2}}, "structure": {"cell": {"a": 3.533, "b": 4, "c": 12.797}, "sites": [["Sr", "4i", 0, 0, 0.353], ["Pd", "2a", 0, 0, 0], ["O", "2d", 0.5, 0, 0.5], ["O", "4i", 0, 0, 0.1602]], "relaxed_in": "r²SCAN", "starting_structure": "a measured one from the Crystallography Open Database", "slab": {"atoms": 42, "thickness_A": 23.8, "surface_cell": {"a": 4.0, "b": 6.93, "gamma": 106.8}}}, "ground_state": {"method": "r²SCAN", "program": "dft", "energy_above_hull_meV_per_atom": 0, "magnetic_order": "none"}, "notes_on_the_results": {"notes": ["The remaining notes are on the crystal's structure and ground state.", "In our tests on compounds of Rh, Ir, Pd, Pt or Au with oxygen or a halogen, so narrow a gap in r²SCAN was typically 45 to 65% narrower than HSE06's, which may itself be too wide."]}, "run_times": {"this_property": ["The learned potential PET-OMat, first guess at the structure, which DFT may not use (6 atoms): 9 s on 4 vCPUs (AMD EPYC).", "The learned potential PET-OMat, screening and relaxations of candidate slabs, 3 runs (at most 128 atoms): from 33 s (1 face) to 2.1 min (12 faces) on 16 vCPUs, summing to 3.5 min.", "r²SCAN relaxation in a fixed cell (12 atoms, 42 k-points, cell with vacuum, 5 steps): 20 s on 4 vCPUs (AMD EPYC).", "r²SCAN relaxation in a fixed cell, 9 runs (cell with vacuum): from 11 s (18 atoms, 42 k-points, 4 steps) to 2.6 min (84 atoms, 24 k-points, 6 steps) on 16 vCPUs (AMD EPYC), summing to 10 min.", "r²SCAN single point, 8 runs: from 9 s (12 atoms, 20 k-points, cell with vacuum) to 38 s (30 atoms, 16 k-points, cell with vacuum) on 4 vCPUs (AMD EPYC), summing to 2.6 min.", "r²SCAN single point, 11 runs: from 16 s (6 atoms, 3,025 k-points) to 3.2 min (84 atoms, 48 k-points, cell with vacuum) on 16 vCPUs (AMD EPYC), summing to 14 min.", "r²SCAN single point with band energies, 3 runs (cell with vacuum): from 15 s (18 atoms, 56 k-points, bands at 44 k-points) to 4.2 min (84 atoms, 48 k-points, bands at 17 k-points) on 16 vCPUs (AMD EPYC), summing to 5.4 min.", "r²SCAN single point with band energies (6 atoms, 243 k-points, bands at 1 k-point): 7 s on 4 vCPUs (AMD EPYC).", "HSE06 single point with band energies (6 atoms, 243 k-points, bands at 3 k-points): 16 s on 16 vCPUs (AMD EPYC).", "HSE06 single point, 4 runs (cell with vacuum): from 32 s (12 atoms, 20 k-points) to 3.3 h (60 atoms, 6 k-points) on 16 vCPUs (AMD EPYC), summing to 3.9 h.", "Together these used 71 vCPU-hours.", "These runs were for 4 cuts of its faces together."]}}